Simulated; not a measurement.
{"formula": "Ca3Al2Sn3", "space_group": "Pnma", "property": "Mössbauer parameters", "of": {"nucleus": "119Sn"}, "method": {"name": "r²SCAN", "program": "dft", "known_error": "In our tests its isomer shifts missed 27 measured ones by 0.12 mm/s on average, and its splittings were typically a quarter off, and too large for tin(II)."}, "notes": ["The parameters are for atoms at rest. Velocities are for the γ ray of 23.87 keV. The splitting has the sign of eQVzz, for the excited level's tabulated quadrupole moment Q of −132 mb (Stone, IAEA, INDC(NDS)-0833, 2021). A site's number counts its element's sites in the structure's order.", "The isomer shift is against CaSnO₃ or SnO₂, from the density at the nucleus by a straight line that is fitted to the measured shifts of 27 sites. How well it ranks similar crystals hasn't been tested.", "Spin–orbit coupling is left out, which can move the gradients at and beside Sn. In our tests it moved some heavy elements' by next to nothing, and Bi's in Bi₂Se₃ by over half."], "values": {"sites": {"Sn1": {"isomer_shift_mm_per_s": 1.89, "quadrupole_splitting_mm_per_s": 1.08, "Vzz_1e21_V_per_m2": -13.0, "asymmetry": 0.03, "Vzz_axis": "at 83° to its shortest bond (to Al)"}, "Sn2": {"isomer_shift_mm_per_s": 1.86, "quadrupole_splitting_mm_per_s": 1.01, "Vzz_1e21_V_per_m2": -11.9, "asymmetry": 0.33, "Vzz_axis": "at 74° to its shortest bond (to Al)"}, "Sn3": {"isomer_shift_mm_per_s": 1.85, "quadrupole_splitting_mm_per_s": 1.39, "Vzz_1e21_V_per_m2": -15.9, "asymmetry": 0.58, "Vzz_axis": "along b"}}, "mean_isomer_shift_mm_per_s": 1.87}, "structure": {"cell": {"a": 11.992, "b": 4.614, "c": 15.549}, "sites": [["Ca", "4c", 0.1068, 0.25, 0.0665], ["Ca", "4c", 0.3742, 0.25, 0.2044], ["Ca", "4c", 0.3958, 0.25, 0.9355], ["Al", "4c", 0.3173, 0.25, 0.4132], ["Al", "4c", 0.3498, 0.25, 0.7032], ["Sn", "4c", 0.071, 0.25, 0.8591], ["Sn", "4c", 0.1376, 0.25, 0.2976], ["Sn", "4c", 0.1917, 0.25, 0.5652]], "relaxed_in": "r²SCAN", "starting_structure": "a guess, made by putting other elements into another crystal's structure, and relaxing or resizing it with learned potentials"}, "ground_state": {"method": "r²SCAN", "program": "dft", "energy_above_hull_meV_per_atom": 0, "magnetic_order": "none"}, "notes_on_the_results": {"notes": ["By Löwdin's projections, Sn1's valence shell holds 1.33 s and 3.14 p electrons, of which the p orbital along the axis of Vzz holds 1.25 electrons, and the two across it 0.94 each on average; Sn2's valence shell holds 1.30 s and 3.20 p electrons, of which the p orbital along the axis of Vzz holds 1.24 electrons, and the two across it 0.98 each on average; Sn3's valence shell holds 1.37 s and 3.34 p electrons, of which the p orbital along the axis of Vzz holds 1.29 electrons, and the two across it 1.03 each on average. These counts move charge from anions to cations, so they compare only between sites with like neighbours, and to about 0.03 electron. In our tests such counts followed large changes of a gradient, but not always those of about 10%. In a few test crystals an s electron was worth about +3.6 mm/s of shift, and a p electron −0.4."]}, "run_times": {"this_property": ["r²SCAN single point with electric field gradients, 2 runs (32 atoms): 18 s (72 k-points) and 29 s (144 k-points) on 16 vCPUs (AMD EPYC).", "r²SCAN single point (32 atoms, 126 k-points): 42 s on 16 vCPUs (AMD EPYC).", "Together these used 24 vCPU-minutes."]}}